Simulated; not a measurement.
{"formula": "MgCd4Se5", "space_group": "I-4", "property": "point defect", "of": {"defect": "F on Se's site", "site": ["Se", "8g", 0.0973, 0.8044, 0.757]}, "method": {"name": "r²SCAN+rVV10 supercell at one k-point, searched from several starting structures in PBEsol, corrected for its size, and set against HSE06's band edges", "program": "VASP 6.6.1, with our DFT code for the band edges and the permittivity, and pydefect 0.10.1 for the correction"}, "notes": ["F₂ is taken as no richer than at 1000 K and 1 bar, and all else is at 0 K.", "Only the nearest neighbours are listed, so longer bonds may be left out.", "The remaining notes are on the crystal's structure and ground state.", "The gap in r²SCAN+rVV10 is typically 20 to 30% too narrow, by our tests."], "values": {"host_band_gap_eV": 1.94, "stable_charges": [1, -1], "transition_levels": [{"charges": "+1/-1", "above_valence_band_eV": 1.74, "below_conduction_band_eV": 0.2}], "formation_energy_with_fermi_level_at_valence_band_top_eV": {"+1": 0.57, "-1": 4.05}, "formation_energy_with_fermi_level_in_mid_gap_eV": 1.54, "growth_for_these_energies": {"favours_the_defect": "most", "chemical_potentials_from_elements_at_0_K_eV": {"F": -5.06, "Se": -1.45}, "in_equilibrium_with": ["the phases into which the crystal would decompose, in its place", "elemental Cd", "solid CdSe from the Materials Project", "solid MgSe from the Materials Project", "solid MgF₂ from the Materials Project"]}}, "structure": {"cell": {"a": 9.589, "c": 6.065}, "sites": [["Mg", "2a", 0, 0, 0], ["Cd", "8g", 0.1003, 0.2984, 0.5008], ["Se", "2c", 0, 0.5, 0.25], ["Se", "8g", 0.0973, 0.8044, 0.757]], "relaxed_in": "r²SCAN+rVV10", "starting_structure": "a calculated one, made by putting other elements into a structure from the Materials Project or the Crystallography Open Database and relaxing it with the learned potential PET-OMat"}, "ground_state": {"method": "r²SCAN+rVV10", "program": "our DFT code", "energy_above_hull_meV_per_atom": 6, "magnetic_order": "none"}, "notes_on_the_results": {"notes": ["Charges from +1 to −1 were calculated, in a supercell of 50 atoms whose images lie 9.6 Å apart. There, at one mean-value k-point, away from Γ, VASP relaxed 14 defect structures with PBEsol, and then, with r²SCAN+rVV10, the best at each charge that the defect held. A relaxation stops, often at its first step in the second functional, once it is predicted to gain under 4 meV more in the first or 8 meV in the second, and that gain is counted. One that runs out of steps may have up to 50 meV left. The size correction (after Kumagai and Oba) uses a static permittivity of 9.0. Of two sites it is on the one that is lowest at a charge of +1, by 0.55 eV in PBEsol. Its other charges were started only there, and on another site its levels may differ.", "Aligned by the mean electrostatic potential, HSE06's valence-band top lies 0.28 eV below r²SCAN+rVV10's, and its conduction-band bottom 0.21 eV above r²SCAN+rVV10's, whose gap is 1.45 eV with the supercell's settings. Unless it is said below, a deep level stays put while those edges move, so its depth changes by that edge's shift.", "The level (+1/−1) takes more than one electron at once (negative U), and there the charge 0 lies 0.17 eV higher by a hydrogen-like estimate.", "At a charge of +1, it has 1 Mg at 1.90 Å and 2 Cd at 2.51 to 2.60 Å, where Se had 1 Mg at 2.56 Å and 3 Cd at 2.64 Å (of which 1 Cd is now 3.57 Å away), and lies 0.5 Å off the site. At a charge of −1, it has 1 Mg at 1.85 Å and 2 Cd at 2.40 to 2.60 Å, where Se had 1 Mg at 2.56 Å and 3 Cd at 2.64 Å (of which 1 Cd is now 3.07 Å away), and lies 1.1 Å off the site, and 2 Cd atoms have moved 0.7 to 0.8 Å towards the defect's site.", "These energies put the crystal 6 meV per atom above its competing phases of other formulas, which is within the functional's error, so it is taken as level with them, which narrows the chemical potentials' range or fixes them."], "on_the_method": {"known_error": "Twenty donors' levels were 0.15 eV from measured ones on average, but the seven deeper than 0.1 eV were 0.4 off and the worst 1.4; formation energies were 0.5 eV off for Schottky and Frenkel pairs, nearly all in halides, and a like calculation of neutral oxygen vacancies was 0.8 eV off."}}, "run_times": {"this_property": ["Our DFT code, r²SCAN single point, 2 runs (10 atoms): 7 s (32 k-points) and 14 s (160 k-points) on 4 vCPUs (AMD EPYC).", "Our DFT code, r²SCAN single point with band energies, 2 runs (10 atoms, 32 k-points): 7 s (bands at 3 k-points) and 23 s (bands at 45 k-points) on 4 vCPUs (AMD EPYC).", "Our DFT code, HSE06 single point (10 atoms, 45 k-points): 44 s on 16 vCPUs (Intel Xeon).", "Our DFT code, r²SCAN single point with band energies (10 atoms, 81 k-points, bands at 4 k-points): 11 s on 4 vCPUs (AMD EPYC).", "Our DFT code, r²SCAN DFPT Γ-point phonons, permittivity and Born charges with their ground state (10 atoms, 48 k-points, 192-point k-mesh for the density and further k-points of its own for the field's response): 6.6 min on 4 vCPUs (Intel Xeon Platinum 8488C).", "pydefect, finite-size charge corrections, 12 runs: 2 to 3 s each on 4 vCPUs, summing to 26 s.", "Its runs, timed or not, include those on the perfect crystal, and any on an element, but not those behind its hull of competing phases."]}}